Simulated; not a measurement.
{"series": "Bi on Mg's site in different crystals", "what_changes": "the host, in order of its band gap", "about": "These values are gathered from the members' own records, and the series may have further members that aren't given here. A pair of members is compared in the methods that have both. The methods disagree on it if two put it in opposite orders, each by more than any stated margin, and it's otherwise too close to tell if one is within that margin. Signs are counted likewise. A percentage is null where the mean size is within the margin. Agreement between methods doesn't show that they're right.", "quantities": [{"quantity": "the donor level, at which it stops being positive, in eV below the conduction-band bottom", "methods_and_checks": ["Each member is one guest atom in a supercell at one k-point, corrected for the cell's size, and usually by a larger cell in r²SCAN, which in narrow gaps has four. With VASP its structures were searched for in PBEsol and relaxed in r²SCAN, with rVV10 where that is named. The hybrids HSE06 and DD-RSH-CAM, in our DFT code, start mainly from those and from each other's, and r²SCAN's levels are set against HSE06's band edges, so the three aren't independent. Spin–orbit coupling is left out. Where an element has several sites, members may be on different ones. A value that isn't settled is left out, and the members' own records have further doubts. On 104 measured levels r²SCAN was 14% of the gap off on average, which passed our mark. It missed on 3d metals on a site and in Ge. On 105 measured levels HSE06 was 13% of the gap off on average, which passed our mark. It missed on 3d metals on a site, on interstitials and in Ge. On 98 measured levels DD-RSH-CAM was 16% of the gap off on average, which passed our mark. It missed on 3d metals on a site, on interstitials, in Ge, on single acceptors, on interstitial hydrogen and on 3d metals. The tests of the method as it's run here weren't blind: the calculation, and our rules for which values count, were refined after results on those cases had been seen, though nothing was fitted to them. In earlier blind tests against measurement, all three passed our mark on hydrogen and missed it on single donors, and r²SCAN passed it on 3d metals and missed it on single acceptors. A level in the gap is never negative, so the tally of signs says nothing here."], "members": [{"member": "MgZn7Se8 (F-43m)", "note": "It rests on a trapped carrier's orbital in r²SCAN.", "r²SCAN": 0.43, "HSE06": 0.31, "DD-RSH-CAM": 0.71}, {"member": "MgZn3Se4 (P-43m)", "note": "It rests on a trapped carrier's orbital in r²SCAN.", "r²SCAN": 0.56, "HSE06": 0.34, "DD-RSH-CAM": 0.73}, {"member": "Mg3CdTe4 (P-43m)", "r²SCAN+rVV10": 0.87, "HSE06": 0.87, "DD-RSH-CAM": 1.18}, {"member": "MgZnSe2 (P-4m2)", "note": "It rests on a trapped carrier's orbital in r²SCAN+rVV10.", "r²SCAN+rVV10": 0.88, "HSE06": 0.62, "DD-RSH-CAM": 1.03}, {"member": "MgZnO2 (Pmc2_1)", "note": "A hydrogen-like model gives it in HSE06. It rests on a trapped carrier's orbital in r²SCAN.", "r²SCAN": 0.15, "HSE06": 0.08, "DD-RSH-CAM": 0.21}, {"member": "MgO (Fm-3m)", "r²SCAN": 0.53, "HSE06": 0.58, "DD-RSH-CAM": 1.2}, {"member": "MgAl2O4 (Fd-3m)", "r²SCAN": 1.29, "HSE06": 1.41, "DD-RSH-CAM": 2.15}, {"member": "MgF2 (P4_2/mnm)", "r²SCAN": 2.64, "HSE06": 2.56, "DD-RSH-CAM": 4.21}], "agreement": {"margin": 0.05, "all methods": {"on_each_member's_sign": {"agree": 8, "disagree": 0}, "on_each_pair's_order": {"agree": 23, "disagree": 0, "too_close_to_tell": 5}}, "DD-RSH-CAM against HSE06": {"on_each_member's_sign": {"agree": 8, "disagree": 0}, "on_each_pair's_order": {"agree": 25, "disagree": 0, "too_close_to_tell": 3}, "mean_difference": 0.581, "mean_absolute_difference_as_percent_of_the_mean_size": 68.7, "mean_absolute_difference_in_changes_between_members_as_percent_of_their_mean_size": 55.1}, "r²SCAN against HSE06": {"on_each_member's_sign": {"agree": 6, "disagree": 0}, "on_each_pair's_order": {"agree": 13, "disagree": 0, "too_close_to_tell": 2}, "mean_difference": 0.0533, "mean_absolute_difference_as_percent_of_the_mean_size": 12.5, "mean_absolute_difference_in_changes_between_members_as_percent_of_their_mean_size": 13.9}, "r²SCAN+rVV10 against HSE06": {"on_each_member's_sign": {"agree": 2, "disagree": 0}, "on_each_pair's_order": {"agree": 0, "disagree": 0, "too_close_to_tell": 1}, "mean_difference": 0.13, "mean_absolute_difference_as_percent_of_the_mean_size": 17.4, "mean_absolute_difference_in_changes_between_members_as_percent_of_their_mean_size": 104.0}}}, {"quantity": "the acceptor level, at which it turns negative, in eV above the valence-band top", "methods_and_checks": ["Each member is one guest atom in a supercell at one k-point, corrected for the cell's size, and usually by a larger cell in r²SCAN, which in narrow gaps has four. With VASP its structures were searched for in PBEsol and relaxed in r²SCAN, with rVV10 where that is named. The hybrids HSE06 and DD-RSH-CAM, in our DFT code, start mainly from those and from each other's, and r²SCAN's levels are set against HSE06's band edges, so the three aren't independent. Spin–orbit coupling is left out. Where an element has several sites, members may be on different ones. A value that isn't settled is left out, and the members' own records have further doubts. On 104 measured levels r²SCAN was 14% of the gap off on average, which passed our mark. It missed on 3d metals on a site and in Ge. On 105 measured levels HSE06 was 13% of the gap off on average, which passed our mark. It missed on 3d metals on a site, on interstitials and in Ge. On 98 measured levels DD-RSH-CAM was 16% of the gap off on average, which passed our mark. It missed on 3d metals on a site, on interstitials, in Ge, on single acceptors, on interstitial hydrogen and on 3d metals. The tests of the method as it's run here weren't blind: the calculation, and our rules for which values count, were refined after results on those cases had been seen, though nothing was fitted to them. In earlier blind tests against measurement, all three passed our mark on hydrogen and missed it on single donors, and r²SCAN passed it on 3d metals and missed it on single acceptors. A level in the gap is never negative, so the tally of signs says nothing here."], "members": [{"member": "MgZn7Se8 (F-43m)", "note": "None is counted, though there may be one, in each method."}, {"member": "MgZn3Se4 (P-43m)", "note": "None is counted, though there may be one, in r²SCAN and HSE06.", "DD-RSH-CAM": 3.13}, {"member": "Mg3CdTe4 (P-43m)", "r²SCAN+rVV10": 2.38, "HSE06": 2.3, "DD-RSH-CAM": 2.62}, {"member": "MgZnSe2 (P-4m2)", "note": "None is counted, though there may be one, in r²SCAN+rVV10.", "HSE06": 2.83, "DD-RSH-CAM": 3.27}, {"member": "MgZnO2 (Pmc2_1)", "note": "None is counted, though there may be one, in each method."}, {"member": "MgO (Fm-3m)", "r²SCAN": 6.33, "HSE06": 6.2, "DD-RSH-CAM": 7.55}, {"member": "MgAl2O4 (Fd-3m)", "r²SCAN": 6.63, "HSE06": 6.41, "DD-RSH-CAM": 7.76}, {"member": "MgF2 (P4_2/mnm)", "r²SCAN": 8.21, "HSE06": 8.12, "DD-RSH-CAM": 11.24}], "agreement": {"margin": 0.05, "all methods": {"on_each_member's_sign": {"agree": 5, "disagree": 0}, "on_each_pair's_order": {"agree": 10, "disagree": 0}}, "HSE06 against DD-RSH-CAM": {"on_each_member's_sign": {"agree": 5, "disagree": 0}, "on_each_pair's_order": {"agree": 10, "disagree": 0}, "mean_difference": -1.32, "mean_absolute_difference_as_percent_of_the_mean_size": 20.3, "mean_absolute_difference_in_changes_between_members_as_percent_of_their_mean_size": 30.0}, "r²SCAN against DD-RSH-CAM": {"on_each_member's_sign": {"agree": 3, "disagree": 0}, "on_each_pair's_order": {"agree": 3, "disagree": 0}, "mean_difference": -1.79, "mean_absolute_difference_as_percent_of_the_mean_size": 20.3, "mean_absolute_difference_in_changes_between_members_as_percent_of_their_mean_size": 51.5}}}, {"quantity": "formation energy from the elements at 0 K, with the Fermi level in mid-gap, in eV", "methods_and_checks": ["The guest comes from its element at 0 K, and any atom that it replaces returns to its own, so no compound limits their chemical potentials. The Fermi level is in the middle of HSE06's gap, and each method has its own lowest charge there. The elements have r²SCAN's structures and magnetic orders in each method, but for weak moments and moves worth under 0.05 eV, and any change that r²SCAN found in a larger supercell is added in each. Unless it's noted otherwise, the r²SCAN and rev-vdW-DF2 values are VASP's, shifted by our DFT code's difference from it on single points in r²SCAN. The HSE06 value comes from the same code and supercells as its levels, with no dispersion forces. The rev-vdW-DF2 value comes from single points in VASP on r²SCAN's structures and spins, at each charge within 0.5 eV of the lowest in r²SCAN. HSE06's and rev-vdW-DF2's formation energies haven't been checked against measurements."], "members": [{"member": "MgZn7Se8 (F-43m)", "r²SCAN": 3.45, "HSE06": 3.47, "rev-vdW-DF2": 3.17}, {"member": "MgZn3Se4 (P-43m)", "r²SCAN": 3.29, "HSE06": 3.32, "rev-vdW-DF2": 3.01}, {"member": "Mg3CdTe4 (P-43m)", "r²SCAN+rVV10": 2.62, "HSE06": 2.67, "rev-vdW-DF2": 2.4}, {"member": "MgZnSe2 (P-4m2)", "r²SCAN+rVV10": 3.22, "HSE06": 3.29, "rev-vdW-DF2": 2.98}, {"member": "MgZnO2 (Pmc2_1)", "r²SCAN": 4.12, "HSE06": 4.28, "rev-vdW-DF2": 3.93}, {"member": "MgO (Fm-3m)", "r²SCAN": 7.25, "HSE06": 7.26, "rev-vdW-DF2": 6.97}, {"member": "MgAl2O4 (Fd-3m)", "r²SCAN": 6.64, "HSE06": 6.75, "rev-vdW-DF2": 6.48}, {"member": "MgF2 (P4_2/mnm)", "r²SCAN": 5.9, "HSE06": 5.99, "rev-vdW-DF2": 5.79}], "agreement": {"margin": 0.1, "all methods": {"on_each_member's_sign": {"agree": 8, "disagree": 0}, "on_each_pair's_order": {"agree": 27, "disagree": 0, "too_close_to_tell": 1}}, "rev-vdW-DF2 against HSE06": {"on_each_member's_sign": {"agree": 8, "disagree": 0}, "on_each_pair's_order": {"agree": 27, "disagree": 0, "too_close_to_tell": 1}, "mean_difference": -0.288, "mean_absolute_difference_as_percent_of_the_mean_size": 6.2, "mean_absolute_difference_in_changes_between_members_as_percent_of_their_mean_size": 2.4}, "r²SCAN against HSE06": {"on_each_member's_sign": {"agree": 6, "disagree": 0}, "on_each_pair's_order": {"agree": 15, "disagree": 0}, "mean_difference": -0.07, "mean_absolute_difference_as_percent_of_the_mean_size": 1.4, "mean_absolute_difference_in_changes_between_members_as_percent_of_their_mean_size": 3.5}, "r²SCAN+rVV10 against HSE06": {"on_each_member's_sign": {"agree": 2, "disagree": 0}, "on_each_pair's_order": {"agree": 1, "disagree": 0}, "mean_difference": -0.06, "mean_absolute_difference_as_percent_of_the_mean_size": 2.0, "mean_absolute_difference_in_changes_between_members_as_percent_of_their_mean_size": 3.2}}}]}